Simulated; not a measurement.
{"series": "Responses to fields and strains: GaN with 16 X on cation sites, in a cell of 48 formula units, as a film at +1% strain", "what_changes": "the element X", "about": "These values are gathered from the members' own records, and the series may have further members that aren't given here. A pair of members is compared in the methods that have both. The methods disagree on it if two put it in opposite orders, each by more than any stated margin, and it's otherwise too close to tell if one is within that margin. Signs are counted likewise. A percentage is null where the mean size is within the margin. Agreement between methods doesn't show that they're right.", "quantities": [{"quantity": "the wurtzite phase's static permittivity along c", "methods_and_checks": ["DFT, for one domain at 0 K, from structures that the learned potential PET-MAD proposed. Each functional has its own relaxations. Against measurements, the static permittivity of stress-free cells in r²SCAN+rVV10 had errors of +0 to +1% (2 values) in GaN."], "members": [{"member": "Sc", "r²SCAN+rVV10": 13.91, "r²SCAN": 13.9, "PBEsol": 14.7, "LDA": 14.36}, {"member": "Y", "r²SCAN+rVV10": 15.82, "r²SCAN": 16.0, "PBEsol": 16.78, "LDA": 16.19}, {"member": "Gd", "r²SCAN+rVV10": 15.76, "r²SCAN": 15.95, "PBEsol": 16.65, "LDA": 16.09}, {"member": "La", "r²SCAN+rVV10": 20.57, "r²SCAN": 21.65, "PBEsol": 21.99, "LDA": 21.03}, {"member": "Lu", "r²SCAN+rVV10": 13.66, "r²SCAN": 13.69, "PBEsol": 14.41, "LDA": 13.96}, {"member": "In", "r²SCAN+rVV10": 12.05, "r²SCAN": 12.15, "PBEsol": 13.05, "LDA": 12.36}], "agreement": {"margin": 0.05, "all methods": {"on_each_member's_sign": {"agree": 6, "disagree": 0}, "on_each_pair's_order": {"agree": 14, "disagree": 0, "too_close_to_tell": 1}}, "r²SCAN against r²SCAN+rVV10": {"on_each_member's_sign": {"agree": 6, "disagree": 0}, "on_each_pair's_order": {"agree": 14, "disagree": 0, "too_close_to_tell": 1}, "mean_difference": 0.262, "mean_absolute_difference_as_percent_of_the_mean_size": 1.7, "mean_absolute_difference_in_changes_between_members_as_percent_of_their_mean_size": 11.8}, "PBEsol against r²SCAN+rVV10": {"on_each_member's_sign": {"agree": 6, "disagree": 0}, "on_each_pair's_order": {"agree": 15, "disagree": 0}, "mean_difference": 0.968, "mean_absolute_difference_as_percent_of_the_mean_size": 6.3, "mean_absolute_difference_in_changes_between_members_as_percent_of_their_mean_size": 8.0}, "LDA against r²SCAN+rVV10": {"on_each_member's_sign": {"agree": 6, "disagree": 0}, "on_each_pair's_order": {"agree": 15, "disagree": 0}, "mean_difference": 0.37, "mean_absolute_difference_as_percent_of_the_mean_size": 2.4, "mean_absolute_difference_in_changes_between_members_as_percent_of_their_mean_size": 2.5}}}, {"quantity": "the wurtzite phase's e33, in C/m²", "methods_and_checks": ["DFT, for one domain at 0 K, from structures that the learned potential PET-MAD proposed. Each functional has its own relaxations. This quantity wasn't checked against measurements in GaN."], "members": [{"member": "Sc", "r²SCAN+rVV10": 2.11, "r²SCAN": 1.98, "PBEsol": 2.08, "LDA": 2.22}, {"member": "Y", "r²SCAN+rVV10": 2.04, "r²SCAN": 1.98, "PBEsol": 2.11, "LDA": 2.17}, {"member": "Gd", "r²SCAN+rVV10": 1.78, "r²SCAN": 1.72, "PBEsol": 1.84, "LDA": 1.91}, {"member": "La", "r²SCAN+rVV10": 1.24, "r²SCAN": 1.07, "PBEsol": 1.33, "LDA": 1.48}, {"member": "Lu", "r²SCAN+rVV10": 2.05, "r²SCAN": 1.96, "PBEsol": 2.03, "LDA": 2.12}, {"member": "In", "r²SCAN+rVV10": 1.12, "r²SCAN": 1.05, "PBEsol": 1.05, "LDA": 1.11}], "agreement": {"margin": 0.015, "all methods": {"on_each_member's_sign": {"agree": 6, "disagree": 0}, "on_each_pair's_order": {"agree": 13, "disagree": 1, "too_close_to_tell": 1}}, "r²SCAN against r²SCAN+rVV10": {"on_each_member's_sign": {"agree": 6, "disagree": 0}, "on_each_pair's_order": {"agree": 13, "disagree": 0, "too_close_to_tell": 2}, "mean_difference": -0.0967, "mean_absolute_difference_as_percent_of_the_mean_size": 5.6, "mean_absolute_difference_in_changes_between_members_as_percent_of_their_mean_size": 10.2}, "PBEsol against r²SCAN+rVV10": {"on_each_member's_sign": {"agree": 6, "disagree": 0}, "on_each_pair's_order": {"agree": 13, "disagree": 1, "too_close_to_tell": 1}, "mean_difference": 0.0167, "mean_absolute_difference_as_percent_of_the_mean_size": 3.3, "mean_absolute_difference_in_changes_between_members_as_percent_of_their_mean_size": 15.4}, "LDA against r²SCAN+rVV10": {"on_each_member's_sign": {"agree": 6, "disagree": 0}, "on_each_pair's_order": {"agree": 14, "disagree": 0, "too_close_to_tell": 1}, "mean_difference": 0.112, "mean_absolute_difference_as_percent_of_the_mean_size": 6.7, "mean_absolute_difference_in_changes_between_members_as_percent_of_their_mean_size": 19.0}}}, {"quantity": "the wurtzite phase's d33 with its plane clamped, in pm/V", "methods_and_checks": ["DFT, for one domain at 0 K, from structures that the learned potential PET-MAD proposed. Each functional has its own relaxations. This quantity wasn't checked against measurements in GaN."], "members": [{"member": "Sc", "r²SCAN+rVV10": 10.03, "r²SCAN": 9.33, "PBEsol": 10.45, "LDA": 10.75}, {"member": "Y", "r²SCAN+rVV10": 9.82, "r²SCAN": 9.65, "PBEsol": 10.9, "LDA": 10.51}, {"member": "Gd", "r²SCAN+rVV10": 8.23, "r²SCAN": 8.04, "PBEsol": 9.14, "LDA": 8.85}, {"member": "La", "r²SCAN+rVV10": 6.24, "r²SCAN": 5.26, "PBEsol": 7.03, "LDA": 7.77}, {"member": "Lu", "r²SCAN+rVV10": 9.77, "r²SCAN": 9.35, "PBEsol": 10.29, "LDA": 10.13}, {"member": "In", "r²SCAN+rVV10": 3.63, "r²SCAN": 3.44, "PBEsol": 3.56, "LDA": 3.52}], "agreement": {"margin": 0.05, "all methods": {"on_each_member's_sign": {"agree": 6, "disagree": 0}, "on_each_pair's_order": {"agree": 12, "disagree": 1, "too_close_to_tell": 2}}, "r²SCAN against r²SCAN+rVV10": {"on_each_member's_sign": {"agree": 6, "disagree": 0}, "on_each_pair's_order": {"agree": 12, "disagree": 1, "too_close_to_tell": 2}, "mean_difference": -0.442, "mean_absolute_difference_as_percent_of_the_mean_size": 5.6, "mean_absolute_difference_in_changes_between_members_as_percent_of_their_mean_size": 13.1}, "PBEsol against r²SCAN+rVV10": {"on_each_member's_sign": {"agree": 6, "disagree": 0}, "on_each_pair's_order": {"agree": 13, "disagree": 1, "too_close_to_tell": 1}, "mean_difference": 0.608, "mean_absolute_difference_as_percent_of_the_mean_size": 7.9, "mean_absolute_difference_in_changes_between_members_as_percent_of_their_mean_size": 16.9}, "LDA against r²SCAN+rVV10": {"on_each_member's_sign": {"agree": 6, "disagree": 0}, "on_each_pair's_order": {"agree": 14, "disagree": 0, "too_close_to_tell": 1}, "mean_difference": 0.635, "mean_absolute_difference_as_percent_of_the_mean_size": 8.4, "mean_absolute_difference_in_changes_between_members_as_percent_of_their_mean_size": 21.1}}}, {"quantity": "the wurtzite phase's thickness coupling kt², in %", "methods_and_checks": ["DFT, for one domain at 0 K, from structures that the learned potential PET-MAD proposed. Each functional has its own relaxations. This quantity wasn't checked against measurements in GaN."], "members": [{"member": "Sc", "r²SCAN+rVV10": 14.6, "r²SCAN": 13.1, "PBEsol": 14.3, "LDA": 15.8}, {"member": "Y", "r²SCAN+rVV10": 12.5, "r²SCAN": 11.9, "PBEsol": 13.4, "LDA": 13.7}, {"member": "Gd", "r²SCAN+rVV10": 9.5, "r²SCAN": 8.9, "PBEsol": 10.3, "LDA": 10.6}, {"member": "La", "r²SCAN+rVV10": 4.1, "r²SCAN": 2.8, "PBEsol": 4.6, "LDA": 5.8}, {"member": "Lu", "r²SCAN+rVV10": 14.2, "r²SCAN": 13.1, "PBEsol": 14.1, "LDA": 14.8}, {"member": "In", "r²SCAN+rVV10": 3.7, "r²SCAN": 3.3, "PBEsol": 3.1, "LDA": 3.5}], "agreement": {"margin": 0.15, "all methods": {"on_each_member's_sign": {"agree": 6, "disagree": 0}, "on_each_pair's_order": {"agree": 13, "disagree": 1, "too_close_to_tell": 1}}, "r²SCAN against r²SCAN+rVV10": {"on_each_member's_sign": {"agree": 6, "disagree": 0}, "on_each_pair's_order": {"agree": 13, "disagree": 1, "too_close_to_tell": 1}, "mean_difference": -0.917, "mean_absolute_difference_as_percent_of_the_mean_size": 9.4, "mean_absolute_difference_in_changes_between_members_as_percent_of_their_mean_size": 9.2}, "PBEsol against r²SCAN+rVV10": {"on_each_member's_sign": {"agree": 6, "disagree": 0}, "on_each_pair's_order": {"agree": 15, "disagree": 0}, "mean_difference": 0.2, "mean_absolute_difference_as_percent_of_the_mean_size": 5.5, "mean_absolute_difference_in_changes_between_members_as_percent_of_their_mean_size": 13.0}, "LDA against r²SCAN+rVV10": {"on_each_member's_sign": {"agree": 6, "disagree": 0}, "on_each_pair's_order": {"agree": 15, "disagree": 0}, "mean_difference": 0.933, "mean_absolute_difference_as_percent_of_the_mean_size": 10.2, "mean_absolute_difference_in_changes_between_members_as_percent_of_their_mean_size": 13.0}}}, {"quantity": "the wurtzite phase's C33, in GPa", "methods_and_checks": ["DFT, for one domain at 0 K, from structures that the learned potential PET-MAD proposed. Each functional has its own relaxations. Against measurements, the stiffness of stress-free cells in r²SCAN+rVV10 had errors of −2 to +5% (5 values) in GaN."], "members": [{"member": "Sc", "r²SCAN+rVV10": 210.0, "r²SCAN": 213.0, "PBEsol": 199.0, "LDA": 207.0}, {"member": "Y", "r²SCAN+rVV10": 208.0, "r²SCAN": 206.0, "PBEsol": 193.0, "LDA": 206.0}, {"member": "Gd", "r²SCAN+rVV10": 216.0, "r²SCAN": 214.0, "PBEsol": 202.0, "LDA": 215.0}, {"member": "La", "r²SCAN+rVV10": 199.0, "r²SCAN": 203.0, "PBEsol": 189.0, "LDA": 191.0}, {"member": "Lu", "r²SCAN+rVV10": 210.0, "r²SCAN": 209.0, "PBEsol": 197.0, "LDA": 209.0}, {"member": "In", "r²SCAN+rVV10": 309.0, "r²SCAN": 305.0, "PBEsol": 294.0, "LDA": 316.0}], "agreement": {"margin": 1.5, "all methods": {"on_each_member's_sign": {"agree": 6, "disagree": 0}, "on_each_pair's_order": {"agree": 12, "disagree": 1, "too_close_to_tell": 2}}, "r²SCAN against r²SCAN+rVV10": {"on_each_member's_sign": {"agree": 6, "disagree": 0}, "on_each_pair's_order": {"agree": 13, "disagree": 0, "too_close_to_tell": 2}, "mean_difference": -0.333, "mean_absolute_difference_as_percent_of_the_mean_size": 1.2, "mean_absolute_difference_in_changes_between_members_as_percent_of_their_mean_size": 9.8}, "PBEsol against r²SCAN+rVV10": {"on_each_member's_sign": {"agree": 6, "disagree": 0}, "on_each_pair's_order": {"agree": 14, "disagree": 0, "too_close_to_tell": 1}, "mean_difference": -13.0, "mean_absolute_difference_as_percent_of_the_mean_size": 5.8, "mean_absolute_difference_in_changes_between_members_as_percent_of_their_mean_size": 6.6}, "LDA against r²SCAN+rVV10": {"on_each_member's_sign": {"agree": 6, "disagree": 0}, "on_each_pair's_order": {"agree": 13, "disagree": 0, "too_close_to_tell": 2}, "mean_difference": -1.33, "mean_absolute_difference_as_percent_of_the_mean_size": 1.6, "mean_absolute_difference_in_changes_between_members_as_percent_of_their_mean_size": 14.3}}}]}